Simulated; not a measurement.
{"formula": "C18H17N3O2", "space_group": "P-1", "property": "electric field gradients and quadrupole couplings", "method": {"name": "r²SCAN+rVV10", "program": "dft", "known_error": "In our tests on 74 crystals, 83 quadrupole couplings of various elements lay typically 10% from the measured ones, and within 25% four times in five, though small ones can be far off."}, "notes": ["The gradients are for atoms at rest. Vzz is the tensor's principal value of largest size. A coupling is the size of eQVzz/h, for the isotope's tabulated quadrupole moment Q (Stone, IAEA, INDC(NDS)-0833, 2021). A site's number counts its element's sites in the structure's order.", "Our tests had no ²H, and no ¹⁴N in a molecule. Where water or a CH₃, NH₃ or NH₄ group turns, a measured coupling is an average, and can be far smaller.", "The remaining notes are on the crystal's structure and ground state.", "In a crystal of molecules, the gap in r²SCAN+rVV10 was typically 35 to 45% narrower than by G₀W₀ in our tests."], "structure": {"cell": {"a": 9.073, "b": 9.4, "c": 10.033, "alpha": 104.61, "beta": 94.28, "gamma": 112.78}, "sites": [["C", "2i", -0.0131, 0.35, 0.1862], ["C", "2i", 0.0714, 0.8996, 0.2466], ["C", "2i", 0.0659, 0.5158, 0.2894], ["C", "2i", 0.0908, 0.0518, 0.325], ["C", "2i", 0.1132, 0.6489, 0.2214], ["C", "2i", 0.142, 0.8143, 0.3039], ["C", "2i", 0.1758, 0.7712, 0.8179], ["C", "2i", 0.1803, 0.1171, 0.4615], ["C", "2i", 0.2228, 0.9335, 0.8961], ["C", "2i", 0.2417, 0.4571, 0.1485], ["C", "2i", 0.2358, 0.8853, 0.4401], ["C", "2i", 0.2829, 0.729, 0.7407], ["C", "2i", 0.2547, 0.0365, 0.5201], ["C", "2i", 0.3039, 0.5154, 0.027], ["C", "2i", 0.3551, 0.3991, 0.2156], ["C", "2i", 0.3728, 0.0507, 0.8951], ["C", "2i", 0.4338, 0.8477, 0.7408], ["C", "2i", 0.4786, 1.0087, 0.8171], ["H", "2i", 0.0005, 0.8447, 0.1403], ["H", "2i", 0.0358, 0.1188, 0.2833], ["H", "2i", 0.0453, 0.5413, 0.3961], ["H", "2i", 0.0595, 0.6128, 0.111], ["H", "2i", 0.1394, 0.9658, 0.9556], ["H", "2i", 0.2481, 0.6037, 0.6806], ["H", "2i", 0.2291, 0.565, 0.9819], ["H", "2i", 0.2934, 0.8203, 0.4824], ["H", "2i", 0.3036, 0.4148, 0.9439], ["H", "2i", 0.3248, 0.0918, 0.6261], ["H", "2i", 0.3157, 0.3727, 0.3102], ["H", "2i", 0.3502, 0.2885, 0.1431], ["H", "2i", 0.4082, 0.1756, 0.9558], ["H", "2i", 0.4283, 0.6086, 0.0635], ["H", "2i", 0.4045, 0.8987, 0.1838], ["H", "2i", 0.48, 0.492, 0.2434], ["H", "2i", 0.5163, 0.8148, 0.6803], ["O", "2i", 0.137, 0.3479, 0.4895], ["O", "2i", 0.2547, 0.3211, 0.6715], ["N", "2i", 0.0798, 0.3214, 0.1028], ["N", "2i", 0.192, 0.2721, 0.5464], ["N", "2i", 0.2306, 0.5883, 0.2626]], "relaxed_in": "r²SCAN+rVV10", "starting_structure": "a measured one from the Crystallography Open Database"}, "values": {"sites": {"C1": {"Vzz_1e21_V_per_m2": 3.27, "asymmetry": 0.28}, "C2": {"Vzz_1e21_V_per_m2": 3.05, "asymmetry": 0.16}, "C3": {"Vzz_1e21_V_per_m2": 2.29, "asymmetry": 0.53}, "C4": {"Vzz_1e21_V_per_m2": 3.36, "asymmetry": 0.27}, "C5": {"Vzz_1e21_V_per_m2": 2.09, "asymmetry": 0.4}, "C6": {"Vzz_1e21_V_per_m2": 3.4, "asymmetry": 0.27}, "C7": {"Vzz_1e21_V_per_m2": 2.4, "asymmetry": 0.54}, "C8": {"Vzz_1e21_V_per_m2": -2.96, "asymmetry": 0.8}, "C9": {"Vzz_1e21_V_per_m2": 3.14, "asymmetry": 0.16}, "C10": {"Vzz_1e21_V_per_m2": 2.7, "asymmetry": 0.55}, "C11": {"Vzz_1e21_V_per_m2": 2.98, "asymmetry": 0.14}, "C12": {"Vzz_1e21_V_per_m2": 3.3, "asymmetry": 0.1}, "C13": {"Vzz_1e21_V_per_m2": 3.39, "asymmetry": 0.26}, "C14": {"Vzz_1e21_V_per_m2": 0.73, "asymmetry": 0.17}, "C15": {"Vzz_1e21_V_per_m2": 0.89, "asymmetry": 0.37}, "C16": {"Vzz_1e21_V_per_m2": 2.97, "asymmetry": 0.15}, "C17": {"Vzz_1e21_V_per_m2": 2.96, "asymmetry": 0.12}, "C18": {"Vzz_1e21_V_per_m2": 3.27, "asymmetry": 0.09}, "H1": {"Vzz_1e21_V_per_m2": 2.68, "asymmetry": 0.07, "isotope": "2H", "quadrupole_coupling_size_MHz": 0.185, "highest_NQR_line_MHz": 0.142}, "H2": {"Vzz_1e21_V_per_m2": 2.89, "asymmetry": 0.04, "isotope": "2H", "quadrupole_coupling_size_MHz": 0.2, "highest_NQR_line_MHz": 0.152}, "H3": {"Vzz_1e21_V_per_m2": 2.83, "asymmetry": 0.08, "isotope": "2H", "quadrupole_coupling_size_MHz": 0.195, "highest_NQR_line_MHz": 0.15}, "H4": {"Vzz_1e21_V_per_m2": 2.76, "asymmetry": 0.09, "isotope": "2H", "quadrupole_coupling_size_MHz": 0.191, "highest_NQR_line_MHz": 0.147}, "H5": {"Vzz_1e21_V_per_m2": 2.86, "asymmetry": 0.04, "isotope": "2H", "quadrupole_coupling_size_MHz": 0.197, "highest_NQR_line_MHz": 0.15}, "H6": {"Vzz_1e21_V_per_m2": 2.76, "asymmetry": 0.08, "isotope": "2H", "quadrupole_coupling_size_MHz": 0.191, "highest_NQR_line_MHz": 0.147}, "H7": {"Vzz_1e21_V_per_m2": 2.82, "asymmetry": 0.03, "isotope": "2H", "quadrupole_coupling_size_MHz": 0.195, "highest_NQR_line_MHz": 0.148}, "H8": {"Vzz_1e21_V_per_m2": 2.85, "asymmetry": 0.06, "isotope": "2H", "quadrupole_coupling_size_MHz": 0.197, "highest_NQR_line_MHz": 0.151}, "H9": {"Vzz_1e21_V_per_m2": 2.81, "asymmetry": 0.02, "isotope": "2H", "quadrupole_coupling_size_MHz": 0.194, "highest_NQR_line_MHz": 0.147}, "H10": {"Vzz_1e21_V_per_m2": 2.86, "asymmetry": 0.04, "isotope": "2H", "quadrupole_coupling_size_MHz": 0.197, "highest_NQR_line_MHz": 0.15}, "H11": {"Vzz_1e21_V_per_m2": 2.8, "asymmetry": 0.04, "isotope": "2H", "quadrupole_coupling_size_MHz": 0.194, "highest_NQR_line_MHz": 0.147}, "H12": {"Vzz_1e21_V_per_m2": 2.85, "asymmetry": 0.03, "isotope": "2H", "quadrupole_coupling_size_MHz": 0.197, "highest_NQR_line_MHz": 0.149}, "H13": {"Vzz_1e21_V_per_m2": 2.93, "asymmetry": 0.07, "isotope": "2H", "quadrupole_coupling_size_MHz": 0.203, "highest_NQR_line_MHz": 0.155}, "H14": {"Vzz_1e21_V_per_m2": 2.86, "asymmetry": 0.03, "isotope": "2H", "quadrupole_coupling_size_MHz": 0.198, "highest_NQR_line_MHz": 0.15}, "H15": {"Vzz_1e21_V_per_m2": 2.89, "asymmetry": 0.06, "isotope": "2H", "quadrupole_coupling_size_MHz": 0.2, "highest_NQR_line_MHz": 0.153}, "H16": {"Vzz_1e21_V_per_m2": 2.76, "asymmetry": 0.03, "isotope": "2H", "quadrupole_coupling_size_MHz": 0.19, "highest_NQR_line_MHz": 0.144}, "H17": {"Vzz_1e21_V_per_m2": 2.88, "asymmetry": 0.06, "isotope": "2H", "quadrupole_coupling_size_MHz": 0.199, "highest_NQR_line_MHz": 0.152}, "O1": {"Vzz_1e21_V_per_m2": -21.8, "asymmetry": 0.73, "isotope": "17O", "quadrupole_coupling_size_MHz": 13.5, "highest_NQR_line_MHz": 3.73}, "O2": {"Vzz_1e21_V_per_m2": -22.1, "asymmetry": 0.69, "isotope": "17O", "quadrupole_coupling_size_MHz": 13.7, "highest_NQR_line_MHz": 3.8}, "N1": {"Vzz_1e21_V_per_m2": -8.08, "asymmetry": 0.17, "Vzz_axis": "at 47° to its shortest bond (to C)", "isotope": "14N", "quadrupole_coupling_size_MHz": 4.0, "highest_NQR_line_MHz": 3.17}, "N2": {"Vzz_1e21_V_per_m2": -2.51, "asymmetry": 0.14, "Vzz_axis": "at 61° to its shortest bond (to O)", "isotope": "14N", "quadrupole_coupling_size_MHz": 1.24, "highest_NQR_line_MHz": 0.974}, "N3": {"Vzz_1e21_V_per_m2": -7.87, "asymmetry": 0.77, "Vzz_axis": "at 65° to its shortest bond (to C)", "isotope": "14N", "quadrupole_coupling_size_MHz": 3.89, "highest_NQR_line_MHz": 3.66}}}, "ground_state": {"method": "r²SCAN+rVV10", "program": "dft", "energy_above_hull_meV_per_atom": 288, "magnetic_order": "none"}, "notes_on_the_results": {"notes": ["By Löwdin's projections, N1's p orbital along the axis of Vzz holds 1.58 electrons, and the two across it 1.16 each on average; N2's p orbital along the axis of Vzz holds 1.13 electrons, and the two across it 1.06 each on average; N3's p orbital along the axis of Vzz holds 1.57 electrons, and the two across it 1.14 each on average. These counts move charge from anions to cations, so they compare only between sites with like neighbours, and to about 0.03 electron. In our tests such counts followed large changes of a gradient, but not always those of about 10%.", "The remaining notes are on the crystal's structure and ground state.", "Its volume ends 7% smaller than in the measured structure from which it began. The calculation leaves out thermal and zero-point expansion."]}, "run_times": {"this_property": ["r²SCAN+rVV10 single point with electric field gradients (80 atoms, 60 k-points): 36 s on 16 vCPUs (AMD EPYC).", "r²SCAN+rVV10 single point (80 atoms, 60 k-points): 57 s on 16 vCPUs (AMD EPYC).", "Together these used 25 vCPU-minutes."]}}